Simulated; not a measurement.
{"property": "formation energy and charge levels of a defect in a 2D semiconductor or insulator", "host": "monolayer ZrNCl (β)", "formula": "ZrNCl", "defect": "Cl on a site of Zr", "symbol": "Cl_Zr", "series": ["Atoms on a site of Zr, in monolayer ZrNCl, with what is put in changing", "Monolayers with Cl on the site of a cation, with the host changing"], "method": "Plane-wave PAW DFT in our DFT code, on a free-standing monolayer that repeats only in its plane, with no symmetry and no vibrations. r²SCAN+rVV10 made 119 rough relaxations in a cell of 72 sites at one k-point, from different sites, remade bonds, random moves and net spins, and from the lowest neutral shapes among 120 relaxations in the learned potential PET-MAD and in another. r²SCAN+rVV10 relaxed the lowest few at each charge in the main cell of 162 sites at Γ, and HSE06, which has no dispersion here, relaxed the lowest few of those, and each charge's shape at the next. r²SCAN+rVV10 also tried HSE06's lowest. rev-vdW-DF2 relaxed only r²SCAN+rVV10's lowest, or failing that HSE06's. Each of these three functionals has its own lattice, which is held. Forces were brought under 0.025 eV/Å. The charges from −2 to +2 were tried. The screened hybrid is a single point on HSE06's structure. It is r²SCAN with a share of exact exchange that follows the sheet's calculated screening, from 16% at short range to 100% at long range. Spin–orbit coupling is only in the values that name it, which are single points with any moment along the normal. Each listed charge's lowest state in the main cell was tested by our DFT code's search for lower electronic states. A charged cell is corrected to a lone defect by our own form of the dielectric-slab correction (after Komsa and others, Phys. Rev. X 4, 031044), with r²SCAN+rVV10's static polarisabilities and the far atoms' potentials.", "lab_check_and_known_error": "This kind missed its lab check for levels, sites and ionisation energies, and passed it for the type of doping. The levels were measured by tunnelling in Mo and W dichalcogenides on substrates, while these sheets are free, and are themselves uncertain by 0.1 to 0.35 eV. With spin–orbit shifts added, HSE06's one-electron levels missed 21 measured depths by 0.30 eV on average (14% of the gap, against a mark of 10%), mostly by being shallower, and ordered 87% of clearly different pairs rightly. Its charge transition levels missed 12 by 0.29 eV (15%), the screened hybrid's by 0.27 (14%), and both ordered only 55% rightly. HSE06 had the measured type of doping in 24 of 26 cases, and the site, shape or spin in 10 of 14, some of them measured on thicker crystals, and two hosts' ionisation energies missed by 3% on average. Before doubtful measurements were set aside those were 25 of 29, 10 of 15 and, for three hosts, 6%. No formation energy was checked against a measurement. In r²SCAN+rVV10, and mostly in Mo and W dichalcogenides, a cell about twice as large moved formation energies and levels by 0.02 eV on average (under 1% of the mean energy or gap), though a shallow carrier's can move by 0.2. In that functional VASP repeated 49 formation energies to 0.02 eV on average (0.7% of their mean size), and 99 levels to under 0.01 eV (0.3% of the gap). In 59 cases from across this kind, a search with three times the starts found an HSE06 state that was over 0.1 eV lower (4% of a typical gap) at 10 of 195 charges, by up to 0.85 eV, though at none in a Mo or W dichalcogenide.", "definitions": "A defect counts as named while its guests stay near their sites and no other atom leaves its own by most of a bond. Other defects of the same atoms, such as swaps, weren't searched in full. Charge transition levels are thermodynamic, between the lowest shapes and spins found at each charge, and include the weakly screened energy of charging a sheet in vacuum. Of the band gaps, only the screened hybrid's and G₀W₀'s have that energy too, so a level just beyond another method's edge (a negative depth) can be inside a free sheet's gap. The screened hybrid's depths can be a few tenths of an eV too large, as its gap is mostly wider than G₀W₀'s and lacks spin–orbit coupling. A substrate or a dielectric would narrow the gap, and make donors and acceptors shallower. A carrier spreads over the cell if its mean weight on the outer half of the atoms is over 60% of that on all. A charge that is only such a carrier isn't counted, and a method that doesn't hold a charge has no value for its levels. A defect that is positive at mid-gap acts as a donor, and one that is negative as an acceptor, while a neutral one may still be a deep trap. There two charges are given where a level lies within 0.1 eV, and a neutral defect's spread carrier counts as given up. The screening length is 2π times the in-plane polarisability. One-electron levels are Kohn–Sham eigenvalues above that method's valence band, aligned by the far atoms with no charge correction. They're among the ten bands on either side of the last filled one, less those that spread over the cell. Without spin or spin–orbit coupling each holds two electrons. HSE06's solid reservoirs have r²SCAN+rVV10's cells, which are scaled to its own minimum unless they hold layers, chains or molecules. In a limit that is rich in one of the host's elements, the monolayer sets the other's, and no further compound is considered. A method in which the monolayer is unstable against its elements has no such limits. Heights count from the bent sheet, and nearest atoms are in Å from the defect's middle, with z along the normal. Moments are Hirshfeld's. A small v is a vacancy.", "notes": ["In HSE06 and r²SCAN+rVV10 neutral Cl_Zr is metastable, since the same atoms are lower as another defect, which is described at the end. No barrier between them was calculated, and no other neutral value is of that form.", "Cl_Zr(+2) fits the model of its charge poorly, so its correction is less sure."], "host_values": {"lattice_constants_Å": {"HSE06": [3.604], "r²SCAN+rVV10": [3.604], "rev-vdW-DF2": [3.609]}, "bonds_in_HSE06_Å": {"Zr–N": [2.13, 2.15], "Zr–Cl": [2.75]}, "band_gap_eV": {"HSE06": 2.89, "screened hybrid": 3.88, "r²SCAN+rVV10": 2.19, "rev-vdW-DF2": 1.91, "r²SCAN+rVV10 with spin–orbit coupling": 2.19, "G₀W₀ from r²SCAN, on HSE06's structure": 3.54}, "valence_band_from_the_vacuum_eV": {"HSE06": -7.43, "screened hybrid": -7.97, "r²SCAN+rVV10": -6.95, "rev-vdW-DF2": -6.88, "r²SCAN+rVV10 with spin–orbit coupling": -6.95}, "static_screening_length_in_r²SCAN+rVV10_Å": 63.2, "carriers_trapped_by_the_perfect_sheet": {"about": "In the same cells and methods, the sheet with no defect was searched for a pair of holes or of electrons that traps itself, from joined atoms and broken bonds, and in HSE06 for a single carrier, from a few distortions. A positive depth means that they are lower trapped than in the band, and a negative one that the state is metastable. No barrier to trapping was calculated, and none of this was checked against a measurement.", "states": [{"carriers": "two holes", "structure_in_HSE06": "Of the host's atoms, these have drawn together: N–N from 2.69 to 1.55 Å.", "transition": "(+2/0)", "above_the_valence_band_eV": {"HSE06": -0.13, "screened hybrid": 0.3, "r²SCAN+rVV10": -0.67}}]}, "formation_energy_eV_per_formula_unit": {"HSE06": -5.98, "r²SCAN+rVV10": -6.49, "rev-vdW-DF2": -5.94}}, "formation_energy_when_neutral_eV": {"caution": "Some of these results are doubtful; see the notes after them.", "from Cl₂ gas and hcp Zr": {"HSE06": 11.43, "r²SCAN+rVV10": 11.31, "rev-vdW-DF2": 10.69}, "notes_on_the_results": {"caution": ["At the charge 0 the same atoms were 1.4 eV lower as another defect, in HSE06, which isn't counted."]}}, "charge_with_the_Fermi_level_at_mid_gap": {"HSE06": "-1", "screened hybrid": "-1", "r²SCAN+rVV10": "-1", "rev-vdW-DF2": "-1"}, "charges_stable_within_the_gap": {"HSE06": [2, 1, 0, -1], "screened hybrid": [2, 1, 0, -1, -2]}, "charge_transition_levels": [{"transition": "(+2/+1)", "caution": "Some of these results are doubtful; see the notes after them.", "from_the_vacuum_eV": {"HSE06": -7.07, "screened hybrid": -7.1, "r²SCAN+rVV10": -7.09, "rev-vdW-DF2": -7.23, "r²SCAN+rVV10 with spin–orbit coupling": -7.09}, "above_the_valence_band_eV": {"HSE06": 0.36, "screened hybrid": 0.87, "r²SCAN+rVV10": -0.14, "rev-vdW-DF2": -0.35, "r²SCAN+rVV10 with spin–orbit coupling": -0.14}, "below_the_conduction_band_eV": {"HSE06": 2.53, "screened hybrid": 3.01, "r²SCAN+rVV10": 2.33, "rev-vdW-DF2": 2.26, "r²SCAN+rVV10 with spin–orbit coupling": 2.33}, "notes_on_the_results": {"caution": ["At the charge +2 the same atoms were 0.2 eV lower as another defect, in r²SCAN+rVV10's rough search, though against the neutral state the counted one then gained most of that in the main cell."]}}, {"transition": "(+1/0)", "caution": "Some of these results are doubtful; see the notes after them.", "from_the_vacuum_eV": {"HSE06": -6.65, "screened hybrid": -6.75, "r²SCAN+rVV10": -6.6, "rev-vdW-DF2": -6.56, "r²SCAN+rVV10 with spin–orbit coupling": -6.6}, "above_the_valence_band_eV": {"HSE06": 0.78, "screened hybrid": 1.22, "r²SCAN+rVV10": 0.35, "rev-vdW-DF2": 0.31, "r²SCAN+rVV10 with spin–orbit coupling": 0.35}, "below_the_conduction_band_eV": {"HSE06": 2.12, "screened hybrid": 2.66, "r²SCAN+rVV10": 1.84, "rev-vdW-DF2": 1.6, "r²SCAN+rVV10 with spin–orbit coupling": 1.85}, "notes_on_the_results": {"caution": ["At the charge 0 the same atoms were 1.4 eV lower as another defect, in HSE06, which isn't counted."]}}, {"transition": "(0/-1)", "caution": "Some of these results are doubtful; see the notes after them.", "from_the_vacuum_eV": {"HSE06": -6.22, "screened hybrid": -6.31, "r²SCAN+rVV10": -6.26, "rev-vdW-DF2": -6.33, "r²SCAN+rVV10 with spin–orbit coupling": -6.26}, "above_the_valence_band_eV": {"HSE06": 1.21, "screened hybrid": 1.66, "r²SCAN+rVV10": 0.69, "rev-vdW-DF2": 0.55, "r²SCAN+rVV10 with spin–orbit coupling": 0.68}, "below_the_conduction_band_eV": {"HSE06": 1.68, "screened hybrid": 2.23, "r²SCAN+rVV10": 1.51, "rev-vdW-DF2": 1.36, "r²SCAN+rVV10 with spin–orbit coupling": 1.51}, "notes_on_the_results": {"caution": ["At the charge 0 the same atoms were 1.4 eV lower as another defect, in HSE06, which isn't counted."]}}, {"transition": "(-1/-2)", "caution": "Some of these results are doubtful; see the notes after them.", "from_the_vacuum_eV": {"HSE06": -4.45, "screened hybrid": -4.59, "r²SCAN+rVV10": -4.6, "rev-vdW-DF2": -4.68, "r²SCAN+rVV10 with spin–orbit coupling": -4.59}, "above_the_valence_band_eV": {"HSE06": 2.98, "screened hybrid": 3.38, "r²SCAN+rVV10": 2.35, "rev-vdW-DF2": 2.2, "r²SCAN+rVV10 with spin–orbit coupling": 2.35}, "below_the_conduction_band_eV": {"HSE06": -0.09, "screened hybrid": 0.5, "r²SCAN+rVV10": -0.16, "rev-vdW-DF2": -0.29, "r²SCAN+rVV10 with spin–orbit coupling": -0.16}, "notes_on_the_results": {"caution": ["At the charge -2 the same atoms were 0.6 eV lower as another defect, in r²SCAN+rVV10's rough search, which isn't counted."]}}], "agreement_of_the_methods": "HSE06, r²SCAN+rVV10 and rev-vdW-DF2 agree on the sign of the formation energy from the elements, and span 0.74 eV, or 6% of the largest. HSE06, screened hybrid, r²SCAN+rVV10 and rev-vdW-DF2 agree on its charge at mid-gap. From the vacuum, the 4 functionals' (+2/+1) levels span 0.16 eV, or 6% of HSE06's gap. From the vacuum, the 4 functionals' (+1/0) levels span 0.19 eV, or 7% of HSE06's gap. From the vacuum, the 4 functionals' (0/-1) levels span 0.11 eV, or 4% of HSE06's gap. From the vacuum, the 4 functionals' (-1/-2) levels span 0.23 eV, or 8% of HSE06's gap.", "states": [{"charge": 2, "method": "HSE06", "net_spin_μB": 1, "structure": "One Cl lies 0.15 Å outwards and 0.29 Å sideways from a site of Zr, with 2 N at 1.69 Å. From it, that site's other neighbours are 2 N at 2.73 and 3.13 Å and 3 Cl at 2.85, 2.93 and 3.00 Å. Of the host's atoms, these have drawn together: N–N from 2.69 to 1.36 Å. Of the host's atoms, these have drawn apart: N–Zr from 2.13 to 2.60 Å.", "largest_moments_μB": ["N 0.47", "N 0.27", "Zr 0.05"], "Bader_charges_e": ["Cl +0.54"], "one_electron_levels_in_the_gap_eV": {"HSE06": ["0.03: up, filled, 65% on N, 26% on Cl, 9% on Zr", "0.02: down, filled, 66% on N, 25% on Cl, 9% on Zr", "2.08: down, empty, 69% on N, 24% on Zr, 7% on Cl"], "r²SCAN+rVV10 with spin–orbit coupling": ["0.03 (×2): filled", "1.12: empty"]}, "charge_correction_eV": 3.37, "nearest_atoms": ["Cl 0.00 0.00 1.40", "N -0.09 -1.58 0.83", "N 1.34 0.85 0.81", "N -0.29 0.20 -1.30", "Cl -0.42 2.35 2.96", "N -2.73 0.95 0.20", "Cl -2.25 -0.92 3.16", "Cl 1.97 -1.14 3.24", "Zr 1.65 -2.93 1.34", "Zr 3.37 0.03 1.34", "Zr -0.21 -1.85 -1.43", "Zr 1.54 1.11 -1.46", "Zr 1.44 3.19 1.27", "Zr -2.05 -2.87 1.36", "Zr -2.06 3.27 1.16", "Zr -1.90 1.24 -1.79", "Zr -4.07 0.02 1.58", "N -3.58 0.33 -0.66", "N 1.52 -2.93 -0.82", "N 3.32 0.12 -0.84", "N 3.44 -1.99 0.82", "N -1.98 -2.87 -0.76", "N 1.52 3.13 -0.85", "Cl 3.21 2.13 3.02", "Cl -0.24 -3.86 3.06", "N -0.28 4.31 0.76", "N -3.91 -1.93 0.88", "N -2.01 3.24 -0.96"], "next_states_found": [{"higher_by_eV": {"HSE06": 0.58}, "net_spin_μB": 1, "structure": "One Cl lies 1.04 Å outwards and 0.96 Å sideways from a site of Cl, with 1 Zr at 2.37 Å. From it, that site's other neighbours are 2 N at 3.49 and 4.47 Å and 1 Zr at 3.77 Å. One N lies 0.44 Å inwards and 1.01 Å sideways from a site of N, with 1 N at 1.16 Å and 2 Zr at 2.33 and 2.82 Å. From it, that site's other neighbours are 2 N at 2.86 and 3.22 Å, 1 Zr at 2.95 Å and 1 Cl at 3.84 Å. One Cl lies 0.59 Å outwards and 1.07 Å sideways from a site of Zr, with 1 N at 1.71 Å and 2 Zr at 2.64 and 3.32 Å. From it, that site's other neighbours are 2 Cl at 3.06 and 3.13 Å and 2 N at 3.31 and 3.51 Å. Of the host's atoms, these have drawn apart: Cl–Zr from 2.75 to 3.21 Å, N–Zr from 2.13 to 2.81 Å and N–Zr from 2.15 to 3.06 Å. The sheet bends by 0.1 Å across the cell."}, {"higher_by_eV": {"HSE06": 0.78}, "net_spin_μB": 1, "structure": "One Cl lies 0.98 Å outwards and 0.99 Å sideways from a site of Cl, with 1 Zr at 2.39 Å. From it, that site's other neighbours are 2 N at 3.51 and 4.45 Å and 1 Zr at 3.82 Å. One N lies 0.68 Å inwards and 1.03 Å sideways from a site of N, with 1 N at 1.24 Å and 2 Zr at 2.27 and 2.33 Å. From it, that site's other neighbours are 2 N at 2.88 and 3.02 Å, 1 Zr at 3.09 Å and 1 Cl at 3.95 Å. One Cl lies 0.62 Å outwards and 1.18 Å sideways from a site of Zr, with 1 N at 1.71 Å and 2 Zr at 2.60 and 3.22 Å. From it, that site's other neighbours are 2 Cl at 3.04 and 3.15 Å and 2 N at 3.21 and 3.57 Å. Of the host's atoms, these have drawn apart: N–Zr from 2.15 to 2.96 Å."}]}, {"charge": 1, "method": "HSE06", "net_spin_μB": 0, "structure": "One Cl lies 0.17 Å outwards and 0.30 Å sideways from a site of Zr, with 2 N at 1.69 Å. From it, that site's other neighbours are 2 N at 2.73 and 3.18 Å and 3 Cl at 2.84, 2.93 and 3.02 Å. Of the host's atoms, these have drawn together: N–N from 2.69 to 1.51 Å.", "Bader_charges_e": ["Cl +0.54"], "one_electron_levels_in_the_gap_eV": {"HSE06": ["0.00: filled, 70% on N, 21% on Cl, 9% on Zr", "0.29: filled, 73% on N, 15% on Zr, 12% on Cl"], "r²SCAN+rVV10 with spin–orbit coupling": ["0.01 (×2): filled", "0.30 (×2): filled"]}, "charge_correction_eV": 0.83, "nearest_atoms": ["Cl 0.00 0.00 1.42", "N -0.09 -1.58 0.85", "N 1.33 0.85 0.82", "N -0.31 0.20 -1.28", "Cl -0.45 2.35 2.96", "N -2.78 1.05 0.28", "Cl 1.98 -1.14 3.26", "Cl -2.25 -0.92 3.20", "Zr -0.23 -1.83 -1.41", "Zr 3.36 0.04 1.34", "Zr 1.64 -2.93 1.35", "Zr 1.51 1.11 -1.46", "Zr 1.40 3.18 1.26", "Zr -2.05 -2.85 1.37", "Zr -2.14 3.16 1.08", "Zr -1.97 1.22 -1.72", "Zr -4.02 0.07 1.57", "N -3.68 0.34 -0.70", "N 1.52 -2.93 -0.81", "N 3.31 0.12 -0.83", "N -1.99 -2.85 -0.75", "N 3.43 -1.99 0.83", "N 1.51 3.12 -0.86", "Cl 3.20 2.14 3.03", "N -0.31 4.27 0.73", "N -3.90 -1.92 0.91", "Cl -0.24 -3.87 3.07"], "next_states_found": [{"higher_by_eV": {"HSE06": 0.01}, "net_spin_μB": 0, "structure": "One Cl lies 0.38 Å inwards and 0.41 Å sideways from a site of Zr, with 2 N at 1.65 and 1.69 Å and 2 Zr at 2.91 and 3.29 Å. From it, that site's other neighbours are 2 N at 2.69 and 2.83 Å and 3 Cl at 3.08 and 3.10 (×2) Å. Of the host's atoms, these have drawn together: N–N from 2.69 to 1.52 Å."}, {"higher_by_eV": {"HSE06": 0.24}, "net_spin_μB": 2, "structure": "One Cl lies 1.00 Å outwards and 1.01 Å sideways from a site of Cl, with 1 Zr at 2.40 Å. From it, that site's other neighbours are 2 N at 3.50 and 4.47 Å and 1 Zr at 3.83 Å. One N lies 0.60 Å inwards and 1.02 Å sideways from a site of N, with 1 N at 1.26 Å and 3 Zr at 2.26, 2.47 and 2.91 Å. From it, that site's other neighbours are 2 N at 2.82 and 3.06 Å and 1 Cl at 3.92 Å. One Cl lies 0.69 Å outwards and 1.16 Å sideways from a site of Zr, with 1 N at 1.71 Å and 2 Zr at 2.59 and 3.26 Å. From it, that site's other neighbours are 2 Cl at 3.04 and 3.18 Å and 2 N at 3.30 and 3.61 Å. Of the host's atoms, these have drawn apart: N–Zr from 2.15 to 2.86 Å."}]}, {"charge": 0, "method": "HSE06", "net_spin_μB": 1, "structure": "One Cl lies 0.91 Å outwards and 1.01 Å sideways from a site of Cl, with 1 Zr at 2.43 Å. From it, that site's other neighbours are 3 N at 3.45, 4.02 and 4.44 Å and 1 Zr at 3.81 Å. One Cl lies 0.67 Å outwards and 1.17 Å sideways from a site of Zr, with 1 N at 1.71 Å and 2 Zr at 2.58 and 3.24 Å. From it, that site's other neighbours are 2 Cl at 3.04 and 3.20 Å and 3 N at 3.14, 3.25 and 3.61 Å. Those two sites are 2.75 Å apart. Of the host's atoms, these have drawn together: N–N from 2.69 to 1.36 Å. Of the host's atoms, these have drawn apart: N–Zr from 2.15 to 2.70 Å and N–Zr from 2.13 to 2.76 Å.", "largest_moments_μB": ["N 0.52", "N 0.23", "Zr 0.05"], "Bader_charges_e": ["Cl -0.64", "Cl -0.01"], "one_electron_levels_in_the_gap_eV": {"HSE06": ["0.08: up, filled, 75% on N, 14% on Zr, 11% on Cl", "0.14: down, filled, 74% on N, 14% on Zr, 12% on Cl", "2.41: down, empty, 67% on N, 26% on Zr, 7% on Cl"], "r²SCAN+rVV10 with spin–orbit coupling": ["0.08: filled", "0.11: filled", "1.43: empty"]}, "nearest_atoms": ["Cl -1.44 0.01 4.06", "Cl 0.64 -0.30 1.99", "N 1.34 -1.43 0.91", "N 1.28 0.72 -1.03", "N 3.32 1.81 0.80", "Zr -2.49 0.52 1.93", "Zr -0.53 -2.51 1.35", "Cl 1.12 2.74 2.86", "N -1.37 1.41 0.29", "N -2.36 -1.36 1.03", "Cl 3.43 -0.52 3.19", "Cl -4.47 -0.48 3.29", "Cl -2.26 2.93 3.11", "Zr 1.31 -1.30 -1.30", "Zr 3.13 1.71 -1.23", "Zr 3.20 -2.43 1.39", "Cl 1.27 -3.48 3.15", "Zr -0.33 1.74 -1.62", "Zr 3.08 3.75 1.28", "Zr 4.90 0.67 1.33", "Cl -2.33 -3.52 3.15", "Zr -0.47 3.85 1.21", "N -0.54 -2.41 -0.75", "N -2.06 0.82 -0.72", "N 3.05 -2.41 -0.78", "N -0.46 3.75 -0.89", "N 3.06 3.84 -0.89", "N 4.95 0.60 -0.87", "N 1.24 4.90 0.79"], "next_states_found": [{"higher_by_eV": {"HSE06": 0.34}, "net_spin_μB": 1, "structure": "One Cl lies 0.36 Å inwards and 0.41 Å sideways from a site of Zr, with 2 N at 1.63 and 1.68 Å and 4 Zr at 2.95, 3.23, 3.29 and 3.32 Å. From it, that site's other neighbours are 2 N at 2.42 and 2.67 Å and 3 Cl at 3.01, 3.10 and 3.35 Å."}, {"higher_by_eV": {"HSE06": 0.49}, "net_spin_μB": 1, "structure": "One Cl lies 0.25 Å outwards and 0.33 Å sideways from a site of Zr, with 2 N at 1.62 Å. From it, that site's other neighbours are 2 N at 2.72 and 2.75 Å and 3 Cl at 2.90 and 2.97 (×2) Å."}]}, {"charge": -1, "method": "HSE06", "net_spin_μB": 0, "structure": "One Cl lies 0.32 Å inwards and 0.46 Å sideways from a site of Zr, with 2 N at 1.65 and 1.69 Å and 5 Zr at 2.93, 3.29 (×2) and 3.31 (×2) Å. From it, that site's other neighbours are 2 N at 2.67 Å and 3 Cl at 3.05 (×2) and 3.40 Å.", "Bader_charges_e": ["Cl +0.58"], "one_electron_levels_in_the_gap_eV": {"HSE06": ["0.12: filled, 65% on N, 21% on Cl, 14% on Zr"], "r²SCAN+rVV10 with spin–orbit coupling": ["0.16 (×2): filled"]}, "charge_correction_eV": 0.88, "nearest_atoms": ["Cl 0.00 0.00 1.01", "N -1.43 0.82 0.90", "N 0.35 -0.20 -0.63", "N 0.39 -2.63 0.81", "N 2.47 0.97 0.81", "Cl 2.35 -1.36 3.07", "Zr -1.48 0.85 -1.36", "Cl -1.65 -1.41 3.15", "Cl 0.39 2.13 3.15", "Zr -1.36 2.97 1.36", "Zr -3.26 -0.31 1.36", "Zr 2.30 0.87 -1.20", "Zr 0.40 -2.43 -1.20", "Zr 2.21 -3.36 1.33", "Zr 4.02 -0.24 1.33", "Zr -1.41 -3.38 1.34", "Zr 2.22 2.91 1.34", "N -1.43 2.87 -0.82", "N -3.20 -0.20 -0.82", "N 0.37 4.00 0.84", "N -3.28 -2.33 0.84", "N 2.18 2.98 -0.86", "N -1.49 -3.38 -0.86", "N 4.06 -2.35 0.83", "N 2.26 -3.39 -0.87", "N 4.06 -0.27 -0.87", "Cl -3.21 1.85 3.11"], "next_states_found": [{"higher_by_eV": {"HSE06": 0.4}, "net_spin_μB": 0, "structure": "One Cl lies 0.22 Å outwards and 0.35 Å sideways from a site of Zr, with 2 N at 1.69 Å. From it, that site's other neighbours are 2 N at 2.72 and 2.83 Å and 3 Cl at 2.93 and 2.98 (×2) Å."}, {"higher_by_eV": {"HSE06": 0.48}, "net_spin_μB": 0, "structure": "One Cl lies 0.82 Å outwards and 0.99 Å sideways from a site of Cl, with 1 Zr at 2.48 Å. From it, that site's other neighbours are 3 N at 3.38, 3.89 and 4.39 Å and 1 Zr at 3.74 Å. One Cl lies 0.70 Å outwards and 1.19 Å sideways from a site of Zr, with 1 N at 1.71 Å and 2 Zr at 2.55 and 3.27 Å. From it, that site's other neighbours are 2 Cl at 3.04 and 3.25 Å and 3 N at 3.24, 3.28 and 3.61 Å. Those two sites are 2.75 Å apart. Of the host's atoms, these have drawn together: N–N from 2.69 to 1.50 Å."}]}, {"charge": -2, "method": "HSE06", "net_spin_μB": 1, "structure": "One Cl lies 0.67 Å outwards and 0.96 Å sideways from a site of Cl, with 1 Zr at 2.61 Å. From it, that site's other neighbours are 3 N at 3.39, 3.48 and 4.29 Å and 1 Zr at 3.71 Å. One Cl lies 0.75 Å outwards and 1.29 Å sideways from a site of Zr, with 1 N at 1.72 Å and 2 Zr at 2.51 and 3.24 Å. From it, that site's other neighbours are 3 N at 2.98, 3.25 and 3.65 Å and 2 Cl at 3.04 and 3.64 Å. Those two sites are 2.75 Å apart.", "largest_moments_μB": ["N 0.69", "N 0.05"], "Bader_charges_e": ["Cl -0.69", "Cl +0.03"], "one_electron_levels_in_the_gap_eV": {"HSE06": ["0.05: up, filled, 64% on N, 27% on Cl, 9% on Zr", "0.10: up, filled, 70% on N, 19% on Cl, 11% on Zr", "0.08: down, filled, 72% on N, 15% on Cl, 12% on Zr", "0.11: down, filled, 70% on N, 18% on Cl, 11% on Zr", "2.17: down, empty, 69% on N, 18% on Zr, 13% on Cl"], "r²SCAN+rVV10 with spin–orbit coupling": ["0.08: filled", "0.11 (×2): filled", "1.27: empty"]}, "charge_correction_eV": 3.61, "nearest_atoms": ["Cl 0.77 1.34 3.82", "Cl -0.71 -0.11 2.09", "N -1.94 -0.27 0.90", "N -0.04 -1.21 -0.89", "N -0.08 -3.49 0.84", "N 2.02 -0.05 0.89", "Zr -1.90 1.95 1.31", "Zr 1.78 1.87 1.48", "Cl 1.95 -2.37 3.13", "N -0.09 2.96 0.96", "Cl -2.21 -2.49 3.22", "Cl 1.81 4.22 3.15", "Cl 3.82 0.85 3.18", "Zr 1.83 -0.14 -1.14", "Zr -0.06 -3.35 -1.19", "Cl -3.69 0.86 3.13", "Zr -1.87 -0.20 -1.27", "Zr -3.74 -1.32 1.39", "Zr 1.73 -4.30 1.34", "Zr -1.85 -4.33 1.34", "Zr 3.58 -1.24 1.36", "Cl -1.90 4.00 3.15", "N -1.88 1.87 -0.79", "N -3.67 -1.21 -0.80", "N 1.79 -4.35 -0.85", "N 1.72 1.97 -0.80", "N -1.94 -4.35 -0.85", "N 3.62 -1.27 -0.84", "N 3.60 -3.35 0.85"], "next_states_found": [{"higher_by_eV": {"HSE06": 0.09}, "net_spin_μB": 1, "structure": "One Cl lies 0.76 Å sideways from a site of Zr, with 1 N at 1.68 Å and 3 Zr at 2.86, 3.05 and 3.24 Å. From it, that site's other neighbours are 3 N at 2.42, 2.54 and 3.05 Å and 3 Cl at 2.93, 3.17 and 3.46 Å."}]}], "lowest_neutral_shapes_of_the_search": [{"method": "r²SCAN+rVV10, roughly, in the small cell", "above_the_lowest_eV": 0.0, "net_spin_μB": 1, "structure": "One Cl lies 0.88 Å outwards and 0.95 Å sideways from a site of Cl, with 1 Zr at 2.44 Å. From it, that site's other neighbours are 3 N at 3.42, 4.04 and 4.40 Å and 1 Zr at 3.72 Å. One Cl lies 0.59 Å outwards and 1.10 Å sideways from a site of Zr, with 1 N at 1.72 Å and 2 Zr at 2.62 and 3.21 Å. From it, that site's other neighbours are 2 Cl at 3.05 and 3.14 Å and 3 N at 3.07, 3.17 and 3.48 Å. Those two sites are 2.75 Å apart. Of the host's atoms, these have drawn together: N–N from 2.70 to 1.37 Å. Of the host's atoms, these have drawn apart: N–Zr from 2.13 to 2.62 Å and N–Zr from 2.17 to 2.67 Å."}, {"method": "r²SCAN+rVV10, roughly, in the small cell", "above_the_lowest_eV": 0.18, "net_spin_μB": 1, "structure": "One Cl lies 0.24 Å outwards and 0.32 Å sideways from a site of Zr, with 2 N at 1.65 Å. From it, that site's other neighbours are 2 N at 2.67 and 2.76 Å and 3 Cl at 2.90 and 2.96 (×2) Å."}, {"method": "r²SCAN+rVV10, roughly, in the small cell", "above_the_lowest_eV": 0.21, "net_spin_μB": 1, "structure": "One Cl lies 0.37 Å inwards and 0.38 Å sideways from a site of Zr, with 2 N at 1.62 and 1.70 Å and 4 Zr at 2.98, 3.24, 3.29 and 3.32 Å. From it, that site's other neighbours are 2 N at 2.41 and 2.56 Å and 3 Cl at 3.00, 3.07 and 3.34 Å."}, {"method": "r²SCAN+rVV10, roughly, in the small cell", "above_the_lowest_eV": 0.26, "net_spin_μB": 1, "structure": "One N lies 0.84 Å inwards and 1.16 Å sideways from a site of N, with 1 N at 1.36 Å and 3 Zr at 2.14, 2.17 and 2.91 Å. From it, that site's other neighbours are 2 N at 2.81 and 2.95 Å, 1 Zr at 3.00 Å and 1 Cl at 3.86 Å. One Cl lies 0.37 Å inwards and 0.73 Å sideways from a site of Zr, with 1 N at 1.77 Å and 3 Zr at 2.87, 3.07 and 3.25 Å. From it, that site's other neighbours are 2 N at 2.65 and 2.86 Å and 3 Cl at 2.86, 3.30 and 3.62 Å. Those two sites are 2.13 Å apart. Of the host's atoms, these have drawn apart: N–Zr from 2.17 to 2.85 Å."}], "the_same_neutral_atoms_as_another_defect": {"lower_by_eV": {"HSE06": 1.39, "r²SCAN+rVV10": 1.4}, "method": "HSE06", "net_spin_μB": 1, "structure": "One N lies 2.14 Å inwards and 0.70 Å sideways from a site of Zr, with 1 N at 1.15 Å and 2 Zr at 2.17 and 2.30 Å. From it, that site's other neighbours are 2 N at 2.58 and 2.77 Å and 3 Cl at 4.09, 4.95 and 5.01 Å. One Cl lies 0.29 Å outwards and 0.50 Å sideways from a site of N, with 3 Zr at 2.53, 2.56 and 2.82 Å. From it, that site's other neighbours are 3 N at 2.51, 2.99 and 3.02 Å and 1 Cl at 3.03 Å. Those two sites are 2.13 Å apart. Of the host's atoms, these have drawn apart: N–N from 2.69 to 3.38 Å and N–Zr from 2.13 to 3.03 Å."}, "run_times": ["r²SCAN+rVV10 single point in our DFT code (72 atoms): 18 s on 4 vCPUs (AMD EPYC).", "r²SCAN+rVV10 rough relaxations of the search, up to eight in turn, in our DFT code, 23 runs (72 atoms): 90 to 2,540 s each on 4 vCPUs (AMD EPYC, Intel Xeon).", "relaxations with a learned potential, and not DFT (72 atoms): 11 s on one shared H100.", "relaxations with the learned potential PET-MAD, and not DFT (72 atoms): 257 s on 16 vCPUs (AMD EPYC).", "r²SCAN+rVV10 single point in our DFT code, 7 runs (162 atoms): 46 to 331 s each on 16 vCPUs (AMD EPYC, Intel Xeon).", "r²SCAN+rVV10 relaxation in our DFT code, 21 runs (162 atoms): 68 to 749 s each on 16 vCPUs (AMD EPYC, Intel Xeon, Intel Xeon 6975P-C, Intel Xeon Platinum 8375C).", "HSE06 single point in our DFT code (162 atoms): 19 s on one H200.", "HSE06 relaxation in our DFT code, 18 runs (162 atoms): 496 to 3,050 s each on 16 vCPUs (AMD EPYC, AMD EPYC 9755, Intel Xeon).", "HSE06 relaxation in our DFT code, 7 runs (162 atoms): 14 to 36 s each on one H200.", "r²SCAN+rVV10 search for a lower electronic state in our DFT code, 7 runs (162 atoms): 219 to 674 s each on 16 vCPUs (AMD EPYC, Intel Xeon, Intel Xeon 6975P-C).", "HSE06 search for a lower electronic state in our DFT code (162 atoms): 38 s on one H200.", "HSE06 search for a lower electronic state in our DFT code, 7 runs (162 atoms): 970 to 3,782 s each on 32 vCPUs (AMD EPYC 9755, Intel Xeon).", "screened hybrid single point in our DFT code (162 atoms): 34 s on one H200.", "screened hybrid single point with a search for a lower electronic state in our DFT code, 4 runs (162 atoms): 1,993 to 4,463 s each on 32 vCPUs (Intel Xeon).", "rev-vdW-DF2 single point in our DFT code (162 atoms): 36 s on 16 vCPUs (AMD EPYC).", "rev-vdW-DF2 relaxation with a search for a lower electronic state in our DFT code, 5 runs (162 atoms): 106 to 408 s each on 16 vCPUs (AMD EPYC, Intel Xeon).", "r²SCAN+rVV10 spin–orbit single point in our DFT code (162 atoms): 17 s on one H200.", "r²SCAN+rVV10 spin–orbit single point with a search for a lower electronic state in our DFT code, 4 runs (162 atoms): 329 to 1,248 s each on 32 vCPUs (AMD EPYC, AMD EPYC 9755, Intel Xeon).", "screened hybrid single point with a search for a lower electronic state in our DFT code (162 atoms): 53 s on one H100.", "r²SCAN+rVV10 spin–orbit single point with a search for a lower electronic state in our DFT code (162 atoms): 23 s on one H100."]}